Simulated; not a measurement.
{"formula": "Nb3VRu", "space_group": "C2/m", "property": "electric field gradients and quadrupole couplings", "method": {"name": "r²SCAN", "program": "dft", "known_error": "In our tests on 74 crystals, 83 quadrupole couplings of various elements lay typically 10% from the measured ones, and within 25% four times in five, though small ones can be far off."}, "notes": ["The gradients are for atoms at rest. Vzz is the tensor's principal value of largest size. A coupling is the size of eQVzz/h, for the isotope's tabulated quadrupole moment Q (Stone, IAEA, INDC(NDS)-0833, 2021). A site's number counts its element's sites in the structure's order."], "caution": "Some of these results are doubtful; see the notes after them.", "structure": {"cell": {"a": 10.151, "b": 3.16, "c": 10.059, "beta": 90.4}, "sites": [["Nb", "4i", 0.145, 0, 0.0484], ["Nb", "4i", 0.2508, 0, 0.7499], ["Nb", "4i", 0.3551, 0, 0.4496], ["V", "4i", 0.4521, 0, 0.1529], ["Ru", "4i", 0.0491, 0, 0.3474]], "relaxed_in": "r²SCAN", "starting_structure": "a calculated one from the Alexandria database"}, "values": {"sites": {"Nb1": {"Vzz_1e21_V_per_m2": 2.01, "asymmetry": 0.42, "Vzz_axis": "at 55° to its shortest bond (to V)", "isotope": "93Nb", "quadrupole_coupling_size_MHz": 15.5, "highest_NQR_line_MHz": 2.55}, "Nb2": {"Vzz_1e21_V_per_m2": 4.12, "asymmetry": 0.63, "Vzz_axis": "at 74° to its shortest bond (to Ru)", "isotope": "93Nb", "quadrupole_coupling_size_MHz": 31.9, "highest_NQR_line_MHz": 5.14}, "Nb3": {"Vzz_1e21_V_per_m2": 2.1, "asymmetry": 0.19, "Vzz_axis": "at 62° to its shortest bond (to Ru)", "isotope": "93Nb", "quadrupole_coupling_size_MHz": 16.3, "highest_NQR_line_MHz": 2.7}, "V": {"Vzz_1e21_V_per_m2": -0.24, "asymmetry": 0.4, "isotope": "51V", "quadrupole_coupling_size_MHz": 0.305, "highest_NQR_line_MHz": 0.064}, "Ru": {"Vzz_1e21_V_per_m2": 3.81, "asymmetry": 0.67, "isotope": "101Ru", "quadrupole_coupling_size_MHz": 42.3, "highest_NQR_line_MHz": 11.8}}}, "ground_state": {"method": "r²SCAN", "program": "dft", "energy_above_hull_meV_per_atom": 66, "magnetic_order": "none"}, "notes_on_the_results": {"notes": ["By Löwdin's projections, Nb1's d orbitals hold 4.45 electrons, and dxy + dx²−y² − (dxz + dyz)/2 − dz² is +0.01, with z along the axis of Vzz; Nb2's d orbitals hold 4.35 electrons, and dxy + dx²−y² − (dxz + dyz)/2 − dz² is −0.10, with z along the axis of Vzz; Nb3's d orbitals hold 4.26 electrons, and dxy + dx²−y² − (dxz + dyz)/2 − dz² is −0.03, with z along the axis of Vzz. These counts move charge from anions to cations, so they compare only between sites with like neighbours, and to about 0.03 electron. A positive imbalance makes Vzz more positive, but uneven p orbitals, which aren't counted, often outweigh it.", "At V and Ru, a coarser mesh of k-points may change the gradient by up to a quarter, or by 0.04 × 10²¹ V/m² where it is small."]}, "run_times": {"this_property": ["r²SCAN single point with electric field gradients, 2 runs (10 atoms): 22 s (1,176 k-points) and 34 s (2,400 k-points) on 16 vCPUs (AMD EPYC).", "r²SCAN single point (10 atoms, 640 k-points): 17 s on 16 vCPUs (AMD EPYC).", "Together these used 19 vCPU-minutes."]}}